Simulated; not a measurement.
{"formula": "K3PtF7", "space_group": "P4/mbm", "property": "refractive index and optical absorption", "method": {"name": "r²SCAN by independent particles, moved to HSE06's gap, without excitons, local fields, phonons or spin–orbit coupling", "program": "dft", "known_error": "In our tests on 54 crystals with direct gaps over 1.2 eV, it missed the refractive index measured below the gap by 3% on average, while Abbe numbers were about a quarter too high, and absorption near the edge was often only half the measured."}, "notes": ["If p, d or f levels of Pt form a band edge, spin–orbit coupling mixes them, which can brighten a weak or forbidden transition, though not one that parity forbids, and can shrink the spread between polarisations.", "If this gap lies between the filled and the empty d levels of Pt, excitations within that shell can absorb light far below it.", "The onsets share the error of HSE06's gap. We have no test on such crystals, and in our tests on nine compounds of Pd, Pt or Ir without moments, none an oxide, fluoride or chloride, HSE06 missed the measured gap by 0.3 eV on average, either way.", "The remaining notes are on the crystal's structure and ground state.", "In our tests on compounds of Rh, Ir, Pd, Pt or Au with oxygen or a halogen, the gap in r²SCAN was typically 30 to 50% narrower than HSE06's, which may itself be too wide.", "With spin–orbit coupling a gap in r²SCAN is usually too narrow, so it needn't be nearer the real one than the gap without."], "caution": "Some of these results are doubtful; see the notes after them.", "structure": {"cell": {"a": 7.841, "c": 5.754}, "sites": [["K", "2a", 0, 0, 0], ["K", "4h", 0.1866, 0.6866, 0.5], ["Pt", "2d", 0, 0.5, 0], ["F", "2b", 0, 0, 0.5], ["F", "4g", 0.1749, 0.6749, 0], ["F", "8k", 0.3824, 0.8824, 0.2493]], "relaxed_in": "r²SCAN", "starting_structure": "a calculated one from the Alexandria database"}, "values": {"refractive_index_at_long_wavelengths": 1.53, "electronic_permittivity": 2.34, "refractive_index_at_589_nm": 1.54, "refractive_index_at_589_nm_by_polarisation": {"across c": 1.54, "along c": 1.56}, "birefringence_at_long_wavelengths": 0.016, "birefringence_at_589_nm": 0.016, "abbe_number": 54, "onset_of_direct_absorption_at_1_per_μm_eV": 4.95, "onset_above_band_gap_eV": 0.07, "onset_of_direct_absorption_at_10_per_μm_eV": 5.22, "direct_absorption_at_589_nm_per_μm": 0, "efficiency_of_an_ideal_solar_cell_0.5_μm_thick_by_direct_absorption_percent": 0.0}, "ground_state": {"method": "r²SCAN", "program": "dft", "energy_above_hull_meV_per_atom": 22, "magnetic_order": "none"}, "notes_on_the_results": {"notes": ["Every transition is moved up by 1.59 eV, which makes the least direct gap 4.91 eV, as in HSE06. The band gap in HSE06 is 4.88 eV, and without phonons nothing is absorbed between the two.", "The transition across r²SCAN's least direct gap, at Z, is forbidden or nearly so: its Kane energy 2|p|²/m is under 0.01 eV. The first transition at that point whose mean Kane energy is 1 eV or more lies 2.45 eV higher.", "Some polarisation reaches 1 per μm at 4.93 eV, and at 5.05 eV all of them do, a spread of 0.12 eV. By axis, it is first reached at 4.93 eV across c and 5.05 eV along c.", "Up to 12 eV, the mean ε₂, smoothed by 0.1 eV, has peaks of 0.40 at 5.2 eV, 1.9 at 7.5 eV, 3.2 at 8.0 eV and 8.3 at 9.1 eV.", "Spin–orbit coupling, which is left out, narrows the least direct gap by 0.09 eV, and may move the onsets by as much."]}, "run_times": {"this_property": ["HSE06 single point (22 atoms, 16 k-points): 17 s on 16 vCPUs (Intel Xeon).", "r²SCAN single point with independent-particle optics (22 atoms, 48 k-points, 12-point k-mesh for the optics, 177 bands, k·p interpolation between the k-points): 1.8 min on 4 vCPUs (Intel Xeon).", "r²SCAN single point with independent-particle optics (22 atoms, 48 k-points, 1 k-point for the optics, 47 empty bands): 47 s on 4 vCPUs (Intel Xeon).", "Together these used 15 vCPU-minutes."]}}